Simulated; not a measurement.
{"formula": "Cs4U3NpS12", "space_group": "Im-3m", "property": "relaxed structure and formation energy", "method": {"name": "r²SCAN+rVV10", "program": "dft", "known_error": "On compounds of Pa to Cm in our tests, with or without rVV10, it missed over 50 measured formation enthalpies by 0.07 to 0.08 eV per atom and 147 volumes by 2.2% on average."}, "notes": ["A learned potential took the relaxation's first steps, and DFT finished it. No distortion of lower symmetry was looked for, except any that an order of spins or orbitals brings, so the crystal may be unstable against one.", "The values with spin–orbit coupling rest on a further run, with no atom moved and the spins started along c. All the others leave it out. With Pa to Cm we haven't tested the coupling's effect on the formation energy against measurement, and it can differ much between functionals and between programs.", "The hull is built from a list of measured and predicted phases of these elements, in the same method. Most of those were relaxed by a learned potential and then loosely by DFT, which in a few left the potential's cell as it was.", "In our tests the cohesive energies of Th to Cm missed by up to 1 eV per atom.", "A label such as S1 counts that element's sites, in the structure's order.", "The formation energy is relative to bcc Cs, α-U, α-Np and orthorhombic S₈.", "Our list of phases has no other structure of this formula, so none was compared.", "A partly filled 5f shell has several states in r²SCAN, and a calculation can end in one that is up to 0.1 eV per atom above the lowest, with another gap and another ranking of the magnetic orders.", "The moments on uranium and neptunium are the spins alone, without the orbital moment, which opposes the spin and is usually as large or larger. The real moments on uranium and neptunium, and their order, may be quite different, or they may vanish.", "Uranium and neptunium have no stable isotopes, so this crystal is radioactive.", "Its two gaps alone don't show whether spin–orbit coupling has inverted the bands.", "With spin–orbit coupling a gap in r²SCAN+rVV10 is usually too narrow, unless the bands are inverted, so it needn't be nearer the real one than the gap without.", "r²SCAN+rVV10 can choose the wrong magnetic order, or give one to a crystal that really has none."], "caution": "Some of these results are doubtful; see the notes after them.", "structure": {"cell": {"a": 10.444}, "sites": [["Cs", "8c", 0.25, 0.25, 0.25], ["U", "6b", 0, 0.5, 0.5], ["Np", "2a", 0, 0, 0], ["S", "12d", 0.25, 0, 0.5], ["S", "12e", 0.2555, 0, 0]], "relaxed_in": "r²SCAN+rVV10", "before_relaxation": {"source": "a calculated one from the Alexandria database", "space_group": "Im-3m", "cell": {"a": 10.508}, "sites": [["Cs", "8c", 0.25, 0.25, 0.25], ["U", "6b", 0, 0.5, 0.5], ["Np", "2a", 0, 0, 0], ["S", "12d", 0.25, 0, 0.5], ["S", "12e", 0.2551, 0, 0]]}}, "values": {"formation_energy_eV_per_atom": -1.644, "energy_above_hull_meV_per_atom": 0, "cohesive_energy_eV_per_atom": 4.79, "band_gap_eV": 0.65, "density_g_per_cm3": 5.44, "volume_Å3_per_atom": 28.48, "magnetic_order": "ferrimagnetic", "kind_of_order_is_decided_in_this_method": false, "net_moment_μB_per_formula_unit": 1.0, "formation_energy_with_spin_orbit_eV_per_atom": -1.658, "band_gap_with_spin_orbit_eV": 0.43, "dimensions_of_bonding": 3, "is_polar": false, "nearest_neighbours_Å": {"U–S": 2.55, "Np–S": 2.67, "Cs–S": 3.69}, "neighbours": {"Cs": "12 S at 3.69 Å [CsS₁₂ cuboctahedron]", "U": "6 S (2 at 2.55 and 4 at 2.61 Å) [US₆ octahedron]", "Np": "6 S at 2.67 Å [NpS₆ octahedron]", "S1": "2 U at 2.61 Å (180° apart) and 4 Cs at 3.69 Å", "S2": "1 U at 2.55 Å, 1 Np at 2.67 Å and 4 Cs at 3.69 Å"}, "lowest_mixture_of_other_formulas": [{"formula": "Cs4U3S10", "space_group": "I4/mmm", "share_of_atoms": 0.85, "formation_energy_eV_per_atom": -1.594, "structure_is_from": "Alexandria"}, {"formula": "Np3S5", "space_group": "Pnma", "share_of_atoms": 0.1, "formation_energy_eV_per_atom": -2.07, "structure_is_from": "the Materials Project"}, {"formula": "NpS3", "space_group": "P2_1/m", "share_of_atoms": 0.05, "formation_energy_eV_per_atom": -1.421, "structure_is_by_analogy": true}], "energy_above_that_mixture_meV_per_atom": -12}, "notes_on_the_results": {"notes": ["Through its 6 S, U shares corners with 4 U (U–S–U 180°) and 2 Np. Through its 6 S, Np shares corners with 6 U. That count leaves out Cs.", "The magnetic order is undecided, since the lowest states are too close to rank with confidence.", "The starting structure's symmetry leaves electrons in a partly filled degenerate level, so strains that split it were tried too, and led to this state.", "Spin–orbit coupling, which the search of orders leaves out, splits an f shell's levels by itself, so the real crystal may gain nothing by distorting.", "A distortion to a lower symmetry shifts atoms by up to 0.05 Å, which is averaged out in the structure that is given. Before that averaging, 1/3 of U has 6 S (2 at 2.52 and 4 at 2.56 Å) and 2/3 has 6 S (2 at 2.57, 2 at 2.61 and 2 at 2.66 Å); Np has 6 S (4 at 2.65 and 2 at 2.70 Å).", "Whether the band gap is direct is left open, since the calculated cell is nearly 4 copies of a smaller one, whose bands it folds together. r²SCAN puts the filled 5f levels of uranium and neptunium too high and the empty ones too low, so the real gap may be much wider than r²SCAN's."]}, "run_times": {"relaxation_and_ground_state": ["The learned potential PET-OMat, first guess at the structure, which DFT may not use (20 atoms): 8 s on 4 vCPUs (AMD EPYC).", "r²SCAN+rVV10 single point, 9 runs (20 atoms): from 1.7 min (5×5×5 k-mesh, light settings) to 3.6 min (32 k-points, spin-polarised, light settings) on 4 vCPUs (Intel Xeon), summing to 21 min.", "r²SCAN+rVV10 single point, 21 runs (spin-polarised): from 15 s (20 atoms, 5×5×5 k-mesh, light settings) to 5.5 min (40 atoms, 32 k-points) on 16 vCPUs, summing to 35 min.", "r²SCAN+rVV10 relaxation, 3 runs (spin-polarised): from 1.9 min (20 atoms, 4×4×4 k-mesh, 5 steps) to 21 min (40 atoms, 18 k-points, 7 steps) on 16 vCPUs (Intel Xeon), summing to 26 min.", "r²SCAN+rVV10 single point with band energies, 3 runs (20 atoms, spin-polarised): from 27 s (3×3×3 k-mesh, bands at 9 k-points) to 88 s (4×4×4 k-mesh, bands at 3 k-points) on 16 vCPUs, summing to 3.2 min.", "r²SCAN+rVV10+SOC single point with band energies, 2 runs (20 atoms, 3×3×3 k-mesh): 7.2 min (bands at 9 k-points) and 16 min (with a search for the band edges over many further k-points) on 16 vCPUs (Intel Xeon).", "Together these used 25 vCPU-hours."]}}